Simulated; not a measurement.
{"formula": "Zr2Fe3Ni", "space_group": "P6_3/mmc", "property": "relaxed structure and formation energy", "method": {"name": "r²SCAN", "program": "dft", "known_error": "On magnetic metals in our tests, it missed measured formation enthalpies by 0.08 eV per atom and volumes by 2% on average. Its competing phases and elements may have used any of our builds. Put on one zero, their energies agreed within 0.13 meV per atom in nine of ten, but about one magnetic run in fifty ended in another state."}, "notes": ["A learned potential took the relaxation's first steps, and DFT finished it. No distortion of lower symmetry was looked for, except any that an order of spins or orbitals brings, so the crystal may be unstable against one.", "The hull is built from a list of measured and predicted phases of these elements, in the same method. Most of those were relaxed by a learned potential and then loosely by DFT, which in a few left the potential's cell as it was.", "In our tests the cohesive energies of 22 transition metals missed by 0.4 eV per atom on average, and a compound carries its elements' errors in proportion.", "The states at the Fermi level are averaged over about 0.1 eV.", "The formation energy is relative to ω-Zr (lower in r²SCAN than its usual form), ferromagnetic bcc Fe and ferromagnetic fcc Ni.", "Our list of phases has no other structure of this formula, so none was compared.", "r²SCAN puts the magnetic metals Cr, Fe and Co too low in energy beside many of their compounds, so one that has been made can seem unstable, most of all where that element is among its competing phases. In our tests, the formation energies of CoSb, Co₂P, Zr₂Co, HfCo₂, FeGe, FeSi and Cr₃Si lay about 0.1 to 0.2 eV per atom above measured ones, but those of Pt's alloys with Cr or Fe (CrPt₃, FePt, FePt₃ and Fe₃Pt) lay about as far below.", "r²SCAN can give a metal moments that are too large, or that the real one lacks, and can choose the wrong order."], "caution": "Some of these results are doubtful; see the notes after them.", "structure": {"cell": {"a": 4.948, "c": 8.241}, "sites": [["Zr", "4f", "1/3", "2/3", 0.0628], ["Fe", "6h", 0.831, 0.662, 0.25], ["Ni", "2a", 0, 0, 0]], "relaxed_in": "r²SCAN", "before_relaxation": {"source": "a calculated one from the Alexandria database", "space_group": "P6_3/mmc", "cell": {"a": 4.916, "c": 8.258}, "sites": [["Zr", "4f", "1/3", "2/3", 0.0658], ["Fe", "6h", 0.8317, 0.6634, 0.25], ["Ni", "2a", 0, 0, 0]]}}, "values": {"formation_energy_eV_per_atom": -0.2, "energy_above_hull_meV_per_atom": 61, "cohesive_energy_eV_per_atom": 5.2, "band_gap_eV": 0.0, "states_at_fermi_level_per_eV_per_atom": 0.61, "unenhanced_sommerfeld_coefficient_mJ_per_K2_per_mol_of_atoms": 1.43, "density_g_per_cm3": 7.77, "volume_Å3_per_atom": 14.56, "magnetic_order": "antiferromagnetic", "kind_of_order_is_decided_in_this_method": false, "net_moment_μB_per_formula_unit": 0.0, "dimensions_of_bonding": 3, "is_polar": false, "nearest_neighbours_Å": {"Fe–Fe": 2.44, "Fe–Ni": 2.52, "Zr–Ni": 2.9}, "neighbours": {"Zr": "3 Ni at 2.90 Å, 9 Fe (6 at 2.92 and 3 at 2.94 Å) and 4 Zr (3 at 3.04 and 1 at 3.08 Å)", "Fe": "4 Fe (2 at 2.44 and 2 at 2.51 Å), 2 Ni at 2.52 Å and 6 Zr (4 at 2.92 and 2 at 2.94 Å) [icosahedron]", "Ni": "6 Fe at 2.52 Å and 6 Zr at 2.90 Å [icosahedron]"}, "lowest_mixture_of_other_formulas": [{"formula": "ZrFe2", "space_group": "Fd-3m", "share_of_atoms": 0.75, "formation_energy_eV_per_atom": -0.199, "structure_is_from": "the Materials Project"}, {"formula": "ZrNi3", "space_group": "P6_3/mmc", "share_of_atoms": 0.167, "formation_energy_eV_per_atom": -0.441, "structure_is_from": "the Materials Project"}, {"formula": "ZrNi", "space_group": "Cmcm", "share_of_atoms": 0.083, "formation_energy_eV_per_atom": -0.456, "structure_is_from": "the Materials Project"}], "energy_above_that_mixture_meV_per_atom": 61}, "notes_on_the_results": {"notes": ["The magnetic order is undecided, since the lowest states are too close to rank with confidence."]}, "run_times": {"relaxation_and_ground_state": ["The learned potential PET-OMat, first guess at the structure, which DFT may not use (12 atoms): 8 s on 4 vCPUs (AMD EPYC).", "r²SCAN single point (12 atoms, 75 k-points, spin-polarised): 29 s on 4 vCPUs (Intel Xeon).", "r²SCAN relaxation, 3 runs (spin-polarised): from 21 s (12 atoms, 320 k-points, 6 steps) to 73 s (24 atoms, 128 k-points, 7 steps) on 16 vCPUs (Intel Xeon), summing to 1.9 min.", "r²SCAN single point, 5 runs (12 atoms, light settings): from 11 s (320 k-points) to 33 s (320 k-points, spin-polarised) on 4 vCPUs (Intel Xeon), summing to 1.7 min.", "r²SCAN single point, 14 runs (spin-polarised): from 11 s to 80 s (both of those: 24 atoms, 160 k-points, light settings) on 16 vCPUs, summing to 9.3 min.", "r²SCAN single point with band energies (12 atoms, 600 k-points, bands at 125 k-points, spin-polarised): 50 s on 16 vCPUs (Intel Xeon).", "Together these used 3.4 vCPU-hours."]}}